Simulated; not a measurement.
{"formula": "BaCN2", "space_group": "R-3c", "property": "band gap", "method": {"name": "HSE06, without phonons or spin–orbit coupling, but for the values that name the coupling", "program": "dft", "known_error": "In our tests on 150 semiconductors to which it gave 1 to 4 eV, HSE06 missed the measured gap by 0.3 eV on average, and was up to about 1 eV too narrow in ionic ones."}, "notes": ["The remaining notes are on the crystal's structure and ground state.", "A real form can lie above another if it is made at high pressure or temperature. DFT can also misrank two forms, as r²SCAN puts rutile above anatase, and hcp Co above bcc."], "values": {"band_gap_eV": 3.28, "gap_type": "direct", "valence_top_at": "Γ", "conduction_bottom_at": "Γ", "least_direct_gap_eV": 3.28, "band_gap_with_spin_orbit_eV": 3.28}, "structure": {"cell": {"a": 14.881, "c": 7.521}, "sites": [["Ba", "18e", 0.2084, 0, 0.25], ["C", "18e", 0.7829, 0, 0.25], ["N", "36f", 0.0465, 0.2392, 0.8931]], "relaxed_in": "r²SCAN", "starting_structure": "a calculated one from the Materials Project"}, "ground_state": {"method": "r²SCAN", "program": "dft", "energy_above_hull_meV_per_atom": 53, "band_gap_eV": 2.58, "magnetic_order": "none"}, "notes_on_the_results": {"notes": ["Spin–orbit coupling doesn't change the gap in r²SCAN on this structure, and so is taken not to change HSE06's.", "The remaining notes are on the crystal's structure and ground state.", "The crystal lies 53 meV per atom above another structure of this formula, one from our own calculations in space group I4/mcm."]}, "run_times": {"this_property": ["HSE06 single point with band energies (24 atoms, 3×3×3 k-mesh, bands at 2 k-points): 60 s on 16 vCPUs (AMD EPYC).", "r²SCAN+SOC single point with band energies (24 atoms, 3×3×3 k-mesh, with a search for the band edges): 4.4 min on 16 vCPUs (AMD EPYC).", "Together these used 86 vCPU-minutes.", "Of these, the runs added for a study of the band edges with spin–orbit coupling used 70 vCPU-minutes."]}}